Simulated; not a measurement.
{"formula": "WMoSe3S", "space_group": "P-6m2", "property": "spin–orbit splittings at the band edges", "method": {"name": "r²SCAN with spin–orbit coupling", "program": "The DFT code for the states' shares on the atoms", "known_error": "In our tests on 11 semiconductors with no atom heavier than tellurium, r²SCAN's split-off energies were typically 5% under the measured ones (in Carrier and Wei, arXiv:cond-mat/0403409), while its gaps are usually too narrow, and its spin splittings have had only one test against measurement (Sakano et al., arXiv:1205.3005)."}, "notes": ["The bands, and so the gap, were made self-consistent with spin–orbit coupling, with no atom moved."], "caution": "The crystal's structure or ground state is in some doubt; see the notes after the results.", "values": {"r²SCAN_gap_without_the_coupling_eV": 0.68, "r²SCAN_gap_with_the_coupling_eV": 0.58, "valence_top_at": "K", "conduction_bottom_at": "K", "valence_spin_splitting_meV": 490, "conduction_spin_splitting_meV": 18}, "structure": {"cell": {"a": 3.267, "c": 25.942}, "sites": [["W", "1a", 0, 0, 0], ["W", "1b", 0, 0, 0.5], ["Mo", "2h", "1/3", "2/3", 0.2458], ["Se", "2g", 0, 0, 0.1814], ["Se", "2g", 0, 0, 0.3102], ["Se", "2h", "1/3", "2/3", 0.4353], ["S", "2h", "1/3", "2/3", 0.059]], "relaxed_in": "r²SCAN+rVV10", "starting_structure": "a calculated one from the Alexandria database"}, "ground_state": {"method": "r²SCAN+rVV10", "program": "dft", "energy_above_hull_meV_per_atom": 11, "magnetic_order": "none"}, "notes_on_the_results": {"notes": ["Without the coupling, neither edge is a threefold level that lies clear of the other bands, so no split-off energy is given.", "Spins at the valence edge: the band's two branches lie 494 meV apart, with their spins along [0 0 1]. The second branch is taken as the nearest level with an opposed spin that has over half in common with the edge (here 88%). That is the sum, over the atoms, of the smaller of the two states' shares on each, from a further run that projected them on atomic orbitals. A nearer level with an opposed spin lies 304 meV lower than the edge, but has only 16% in common with it by their shares on the atoms, and so is taken as another band's. The splitting includes any repulsion from that band. The edge is a valley away from the k-points at which time reversal makes them meet, so it has no linear coefficient.", "Spins at the conduction edge: the band's two branches lie 18 meV apart, with their spins along [0 0 1]. The edge is a valley away from the k-points at which time reversal makes them meet, so it has no linear coefficient.", "The remaining notes are on the crystal's structure and ground state.", "The crystal's relaxation began in space group P3m1 with 12 atoms in the primitive cell, and ended within 0.03 Å of the higher symmetry of space group P-6m2.", "At its size, the gap in r²SCAN+rVV10 is typically 20 to 40% too narrow, by our tests, and can be under half the real one."]}, "run_times": {"this_property": ["r²SCAN single point, 2 runs (12 atoms): 10 s (49 k-points) and 26 s (288 k-points) on 4 vCPUs (AMD EPYC).", "r²SCAN single point with band energies (12 atoms, 200 k-points, bands at 79 k-points): 20 s on 16 vCPUs (AMD EPYC).", "r²SCAN single point with band energies (12 atoms, 200 k-points, bands at 25 k-points): 37 s on 4 vCPUs (AMD EPYC).", "r²SCAN+SOC single point with band energies (12 atoms, 128 k-points, with a search for the band edges over many further k-points): 52 s on 16 vCPUs (AMD EPYC).", "r²SCAN+SOC single point with band energies (12 atoms, 128 k-points, bands at 3 k-points): 5.4 min on 4 vCPUs (Intel Xeon).", "Together these used 46 vCPU-minutes."]}}